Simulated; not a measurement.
{"formula": "SrSeO3", "space_group": "P2_1/m", "property": "band gap under pressure", "method": {"name": "r²SCAN, from cells of slightly less and more volume with the shape and atoms relaxed, at 0 K", "program": "dft", "known_error": "In our tests of r²SCAN on nine mostly stiff crystals without moments, the gap's dE/d ln V was on average 1.0 eV from the measured one and its dE/dP 7 meV per GPa, though a soft crystal's error per GPa can be many times that."}, "notes": ["The remaining notes are on the crystal's structure and ground state.", "The gap in r²SCAN is typically 20 to 30% too narrow, by our tests."], "structure": {"cell": {"a": 4.469, "b": 5.476, "c": 6.55, "beta": 107.23}, "sites": [["Sr", "2e", 0.1563, 0.25, 0.2997], ["Se", "2e", 0.4326, 0.25, 0.8422], ["O", "2e", 0.8275, 0.25, 0.8899], ["O", "4f", 0.3222, 0.0103, 0.6708]], "relaxed_in": "r²SCAN", "starting_structure": "a measured one from the Crystallography Open Database"}, "values": {"gap_slope_with_pressure_meV_per_GPa": -22.8, "gap_slope_with_log_volume_eV": 1.26, "least_direct_gap_slope_with_log_volume_eV": 1.26, "hydrostatic_bulk_modulus_GPa": 55.2}, "ground_state": {"method": "r²SCAN", "program": "dft", "energy_above_hull_meV_per_atom": 0, "band_gap_eV": 4.23, "magnetic_order": "none"}, "notes_on_the_results": {"notes": ["With 2% less and more volume (steps of 0.02 in ln V), and the shape and atoms relaxed, the pressure changes by +1.17 and −1.04 GPa, which is a bulk modulus of 55.2 GPa. Each 1% of volume changes a by 0.23%, b by 0.33% and c by 0.53%, and the angles too.", "The r²SCAN gap changes by −26 meV when squeezed and by +24 meV when stretched, so dE/d ln V is 1.26 eV and dE/dP is −22.8 meV per GPa.", "The gap stays direct, so the least direct gap has nearly the same slope."]}, "run_times": {"this_property": ["r²SCAN relaxation in a fixed cell, 7 runs (10 atoms, 270 k-points): from 10 s (3 steps) to 18 s (5 steps) on 16 vCPUs (AMD EPYC), summing to 1.7 min.", "r²SCAN single point with band energies, 3 runs (10 atoms, 60 k-points, bands at 72 k-points): 7 to 12 s each on 4 vCPUs (AMD EPYC), summing to 31 s.", "Together these used 29 vCPU-minutes."]}}